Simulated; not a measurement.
{"formula": "ScZrSe3", "space_group": "C2/m", "property": "optical response and colour of a metal", "method": {"name": "r²SCAN", "program": "dft", "known_error": "In our tests on 21 metals, its reflectance near 633 nm missed the measured one by 4 percentage points in the median, but by 19 to 28 in copper, TiN and AuAl₂, and in an earlier test by 38 in VN."}, "notes": ["The spectrum is that of independent particles, without local fields or spin–orbit coupling. The free electrons' damping isn't calculated, but taken as 0.1 eV. The transitions between bands are smeared by 0.1 eV, and their lifetimes, which would smooth peaks and dips, are left out.", "A reflectance is a flat surface's at normal incidence, and the colour is that of its mirror reflection in daylight. They and ε are means over polarisations. The film is free-standing and has that mean ε, and the sunlight is AM1.5G. The sphere is far smaller than the wavelength, and a value for a range is a mean over photon energy. The dip is the lowest clear local minimum from 390 to 750 nm, and its place is only rough.", "The lowest plasmon is taken as the first energy at which ε₁ rises through zero with an ε₂ under 2, or under 5 if that zero is sharp. The strongest peak of energy loss can lie far higher."], "values": {"unscreened_plasma_energy_of_free_electrons_eV": 3.23, "least_unscreened_plasma_energy_over_polarisations_eV": 2.44, "polarisation_of_plasmon_and_onset": "in the direction in which the crystal conducts best", "lowest_plasmon_eV": 1.42, "interband_onset_eV": null, "width_of_clear_window_above_plasmon_eV": 0.0, "reflectance_percent": {"450 nm": 34, "550 nm": 29, "633 nm": 22, "650 nm": 21}, "permittivity_at_633_nm": {"ε1": 7.2, "ε2": 2.6}, "dip_in_reflectance": {"wavelength_nm": 700, "reflectance_percent": 20}, "interband_ε2": {"0.5 eV": 4.7, "0.75 eV": 1.8, "1 eV": 2.5, "1.25 eV": 4.2, "1.5 eV": 4.5, "2 eV": 2.6, "3 eV": 9.0, "5 eV": 6.7}, "colour_CIELAB": {"L*": 60, "a*": -4, "b*": -8, "C*": 9}, "sunlight_absorbed_by_an_opaque_piece_percent": 65, "daylight_through_a_10_nm_film_percent": 58, "width_of_hyperbolic_range_eV": 0.46, "absorption_of_a_small_sphere_in_water_um2_per_um3": {"400 to 700 nm": 8.4, "700 to 1350 nm": 12}, "mean_interband_ε2_from_800_to_2500_nm": 3.3}, "structure": {"cell": {"a": 6.598, "b": 11.564, "c": 6.606, "beta": 109.55}, "sites": [["Sc", "4g", 0, 0.1651, 0], ["Zr", "4h", 0, 0.3412, 0.5], ["Se", "4i", 0.2465, 0, 0.2463], ["Se", "8j", 0.2486, 0.1682, 0.7488]], "relaxed_in": "r²SCAN", "starting_structure": "a calculated one from the Alexandria database"}, "ground_state": {"method": "r²SCAN", "program": "dft", "energy_above_hull_meV_per_atom": 51, "magnetic_order": "none"}, "notes_on_the_results": {"notes": ["The free electrons' plasma energy is 3.23 eV (4.0 at 54° from a, 3.1 at 34° from c and 2.4 along b). The plasmon is given for light polarised in the direction in which the crystal conducts best. With the transitions between bands, the lowest plasmon lies at 1.42 eV, where that polarisation's ε₁ rises through zero and ε₂, with the free electrons' part, is 1.9.", "Up to 8 eV, the mean ε₂ of the transitions between bands has local peaks of 4.9 at 1.4 eV, 10 at 3.3 eV and 8.4 at 5.3 eV. For light polarised in the direction in which the crystal conducts best, the ε₂ of the transitions between bands is already over 1 at 0.3 eV, the lowest energy that is looked at, so no onset is given. It is over 1 at the plasmon, so no clear window, in which it would stay under 1, opens there.", "At 633 nm, by axis, ε is 5.6 + 1.5i at 55° from c, 5.7 + 3.3i along b and 10 + 3.0i at 35° from a. Depending on the polarisation, the reflectance runs from 17 to 29%, a contrast of 12 points.", "Between 0.5 and 5 eV, a small sphere of it in water absorbs with its most prominent peak at 1.21 eV, where its cross-section for each volume is 23 μm² per μm³ and ε is −3.5 + 2.1i for the polarisation that absorbs most. By 5 eV that cross-section has risen further, to 36. The sphere's plasmon needs ε₁ near −3.5 and a small ε₂.", "From 0.82 eV to 1.28 eV the crystal is hyperbolic: ε₁ is negative for one polarisation and positive for another, and in both larger in size than ε₂. The loss matters least at 0.92 eV, where ε is −13 + 3.2i at 53° from a and 8.0 + 3.8i along b. Its lower end is set by the positive ε₁, and just beyond it ε is 3.0 + 3.1i along b. Its upper end is set by the negative ε₁, and just beyond it ε is −2.0 + 2.0i at 53° from a."]}, "run_times": {"this_property": ["r²SCAN single point with independent-particle optics (10 atoms, 294 k-points, 160 bands, k·p interpolation between the k-points): 75 s on 16 vCPUs (Intel Xeon)."]}}